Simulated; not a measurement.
{"formula": "Ba2Zn4Ge3Bi", "space_group": "P-4m2", "property": "relaxed structure and formation energy", "method": {"name": "r²SCAN", "program": "dft", "known_error": "On alloys and other crystals with few anions or none in our tests, it missed measured formation enthalpies by 0.05 eV per atom and volumes by 1.5% on average. Its competing phases and elements may have used any of our builds. Put on one zero, their energies agreed within 0.13 meV per atom in nine of ten, but about one magnetic run in fifty ended in another state."}, "notes": ["A learned potential took the relaxation's first steps, and DFT finished it. No distortion of lower symmetry was looked for, except any that an order of spins or orbitals brings, so the crystal may be unstable against one.", "The values with spin–orbit coupling rest on a further run, with no atom moved. All the others leave it out.", "The hull is built from a list of measured and predicted phases of these elements, in the same method. Most of those were relaxed by a learned potential and then loosely by DFT, which in a few left the potential's cell as it was.", "Without spin–orbit coupling, which lowers free atoms of Tl, Pb, Bi and Po, the cohesive energy is too high.", "The states at the Fermi level are averaged over about 0.1 eV.", "A label such as Zn1 counts that element's sites, in the structure's order.", "Our list of phases has no other structure of this formula, so none was compared."], "values": {"formation_energy_eV_per_atom": -0.422, "energy_above_hull_meV_per_atom": 47, "cohesive_energy_eV_per_atom": 2.81, "band_gap_eV": 0.0, "states_at_fermi_level_per_eV_per_atom": 0.2, "unenhanced_sommerfeld_coefficient_mJ_per_K2_per_mol_of_atoms": 0.47, "density_g_per_cm3": 6.87, "volume_Å3_per_atom": 23.26, "magnetic_order": "none", "formation_energy_with_spin_orbit_eV_per_atom": -0.415, "band_gap_with_spin_orbit_eV": 0.0, "states_at_fermi_level_with_spin_orbit_per_eV_per_atom": 0.19, "dimensions_of_bonding": 3, "is_polar": false, "nearest_neighbours_Å": {"Zn–Ge": 2.5, "Zn–Bi": 2.79, "Ba–Zn": 3.43}, "neighbours": {"Ba": "8 Zn (4 at 3.43 and 4 at 3.54 Å), 6 Ge (4 at 3.51 and 2 at 3.67 Å) and 2 Bi at 3.67 Å [1 more Ge at 3.82 Å]", "Zn1 and Zn2": "4 Ge at 2.67 Å, 4 Zn at 3.30 Å and 4 Ba at 3.43 Å", "Zn3": "3 Ge (1 at 2.50 and 2 at 2.79 Å), 2 Bi at 2.79 Å and 4 Ba at 3.54 Å", "Ge1": "4 Zn at 2.79 Å, 4 Bi at 3.30 Å and 4 Ba at 3.67 Å [distorted cuboctahedron]", "Ge2": "5 Zn (1 at 2.50 and 4 at 2.67 Å) and 4 Ba at 3.51 Å [1 more Ba at 3.82 Å]", "Bi": "4 Zn at 2.79 Å, 4 Ge at 3.30 Å and 4 Ba at 3.67 Å [distorted cuboctahedron]"}, "lowest_mixture_of_other_formulas": [{"formula": "BaZn2Ge2", "space_group": "I4/mmm", "share_of_atoms": 0.432, "formation_energy_eV_per_atom": -0.446, "structure_is_from": "the Materials Project"}, {"formula": "Ba2ZnBi2", "space_group": "Ibam", "share_of_atoms": 0.25, "formation_energy_eV_per_atom": -0.941, "structure_is_from": "the Materials Project"}, {"formula": "BaZn13", "space_group": "Fm-3c", "share_of_atoms": 0.191, "formation_energy_eV_per_atom": -0.216, "structure_is_from": "the Materials Project"}, {"formula": "Ge", "share_of_atoms": 0.127}], "energy_above_that_mixture_meV_per_atom": 47}, "structure": {"cell": {"a": 4.666, "c": 10.687}, "sites": [["Ba", "2g", 0, 0.5, 0.2353], ["Zn", "1a", 0, 0, 0], ["Zn", "1b", 0.5, 0.5, 0], ["Zn", "2g", 0, 0.5, 0.6439], ["Ge", "1c", 0.5, 0.5, 0.5], ["Ge", "2g", 0, 0.5, 0.8779], ["Bi", "1d", 0, 0, 0.5]], "relaxed_in": "r²SCAN", "before_relaxation": {"source": "a calculated one from the Alexandria database", "space_group": "P-4m2", "cell": {"a": 4.715, "c": 10.838}, "sites": [["Ba", "2g", 0, 0.5, 0.2357], ["Zn", "1a", 0, 0, 0], ["Zn", "1b", 0.5, 0.5, 0], ["Zn", "2g", 0, 0.5, 0.6449], ["Ge", "1c", 0.5, 0.5, 0.5], ["Ge", "2g", 0, 0.5, 0.8789], ["Bi", "1d", 0, 0, 0.5]]}}, "notes_on_the_results": {"notes": ["The formation energy is relative to bcc Ba, hcp Zn, diamond Ge and rhombohedral Bi.", "No lower state came from starting with parallel spins."]}, "run_times": {"relaxation_and_ground_state": ["The learned potential PET-MAD, first guess at the structure, which DFT may not use (10 atoms): 14 s on 4 vCPUs (AMD EPYC).", "r²SCAN single point, 5 runs (10 atoms): from 10 s (144 k-points, light settings) to 24 s (384 k-points) on 4 vCPUs (AMD EPYC), summing to 87 s.", "r²SCAN relaxation (10 atoms, 192 k-points, 4 steps): 12 s on 16 vCPUs (AMD EPYC).", "r²SCAN single point with band energies (10 atoms, 196 k-points, bands at 111 k-points): 17 s on 16 vCPUs (AMD EPYC).", "r²SCAN single point with density of states (10 atoms, 147 k-points, 1,176-point k-mesh for the density of states): 21 s on 16 vCPUs (AMD EPYC).", "r²SCAN+SOC single point with density of states (10 atoms, 147 k-points, 1,176-point k-mesh for the density of states): 74 s on 16 vCPUs (Intel Xeon).", "Together these used 40 vCPU-minutes."]}}